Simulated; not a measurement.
{"material": "amorphous Al₀.₆P₀.₄O₁.₃₈N₀.₃₅ on GaN", "family": "amorphous insulators on GaN and silicon carbide", "design": {"channel": "GaN", "host": "Al", "guest": "P", "share": 0.4, "nitrogen": 0.2}, "what": "one periodic stack of amorphous Al₀.₆P₀.₄O₁.₃₈N₀.₃₅ and GaN(0001), with two interfaces", "formula": "Al27Ga120H18N137O69P18", "method": "Quenched from the melt with the learned potential PET-MAD, and partly relaxed in r²SCAN with the channel's inner planes held. The barriers use this stack's line-up, HSE06 edges for the channel, and dielectric-dependent PBE0 edges for the vibrating glass. The channel is two mirrored halves, whose backs are capped with hydrogen and face each other across a gap.", "check_against_measurements": {"summary": "Barriers for holes were compared with 18 photoemission values from three groups, mostly of simple oxides on GaN. A change of insulator within one group's values was 0.63 eV off, against 1.03 eV for predicting no change, but among the metal oxides alone it was hardly better than predicting no change. Barriers for electrons failed the same check (1.6 eV off, no better than no change), and oxynitrides, the interface's own dipole and the other properties are unchecked.", "properties": {"barrier for holes": {"bar": "missed, with an error in a change of 0.63 eV, where 0.5 was allowed and predicting no change gives 1.03", "least_change_taken_as_resolved": "0.65 eV"}}, "failed": {"barrier for electrons": "an error in a change of 1.63 eV, against a bar of 0.50 and 1.60 for predicting no change"}}, "known_limit": "Against 12 measured cases on GaN and SiC, ten of this method's conduction edges were within about 0.8 eV, as often high as low. MgO's was about 3 eV too low, and that of an oxide of Al and Ti 1.5 eV too high. So a change in the barrier for electrons between insulators was no better than predicting none.", "caveats": ["By our own rule, a cell is partly crystallised if its cations' strongest Bragg peak is over half a perfect crystal's. Glassy ones have 0.15 to 0.4 of it, and some lie between.", "The hybrid's gaps of these glasses can miss those of real films by about 2 eV either way. Silica's is 9.9 eV against a measured 8.9 (Afanas'ev and Stesmans, 2000), and MgO's barriers on GaN are 2.3 eV for holes and 0.1 for electrons, against a measured 1.2 and 2.8 (Supardan and colleagues, 2019)."], "against_photoemission": "This very pair wasn't compared. In the check's Al₂O₃ on GaN, the insulator's conduction edge over the channel's valence edge is 0.13 eV above the median of 3 series of measurements (whose values span 0.8 eV), and the barrier for holes is within 0.1 eV of the median of 2 series of measurements (whose values span 0.8 eV). In the check's Al₀.₆₄Ti₀.₃₆O₁.₆₈ on GaN, the insulator's conduction edge over the channel's valence edge is 1.55 eV above one group's measured value, and the barrier for holes is 0.66 eV above one group's measured value. Nitrogen moves the valence edge, and this design may miss by another amount.", "quench_ps": 13.8, "partly_crystallised": false, "strongest_bragg_peak_of_the_cations": 0.257, "barriers_ev": {"electrons": 2.8, "holes": 1.412}, "r2scan_gap_at_one_k_point_ev": 2.212, "largest_force_left_ev_angstrom": 0.092, "structure_from_learned_potential": {"lattice_angstrom": [[9.567, 5.524, 0.0], [-9.567, 5.524, 0.0], [0.0, 0.0, 47.157]], "sites_fractional": [["Ga", 0.9846, 0.4955, 0.5977], ["Ga", 0.1611, 0.8311, 0.5966], ["Ga", 0.0001, 0.9993, 0.5928], ["Ga", 0.1688, 0.3366, 0.596], ["Ga", 0.3234, 0.6652, 0.5958], ["Ga", 0.3447, 0.1735, 0.5974], ["Ga", 0.5031, 0.4998, 0.5912], ["Ga", 0.664, 0.8305, 0.5945], ["Ga", 0.4964, 0.9893, 0.5948], ["Ga", 0.6646, 0.3228, 0.5955], ["Ga", 0.8318, 0.6673, 0.5925], ["Ga", 0.8301, 0.1649, 0.5951], ["N", 0.1556, 0.6612, 0.5824], ["N", 0.3309, 0.9979, 0.5835], ["N", 0.172, 0.1694, 0.5833], ["N", 0.3319, 0.5021, 0.5818], ["N", 0.4935, 0.825, 0.581], ["N", 0.5035, 0.3316, 0.5794], ["N", 0.6688, 0.6697, 0.5794], ["N", 0.8322, 0.9982, 0.5809], ["N", 0.6613, 0.1555, 0.5804], ["N", 0.8248, 0.4967, 0.5813], ["N", 0.9993, 0.8324, 0.58], ["N", 0.9981, 0.3347, 0.583], ["Ga", 0.1646, 0.6657, 0.5408], ["Ga", 0.3329, 0.0, 0.541], ["Ga", 0.1687, 0.1678, 0.5407], ["Ga", 0.3326, 0.5007, 0.5401], ["Ga", 0.4991, 0.8322, 0.5399], ["Ga", 0.5008, 0.3324, 0.5392], ["Ga", 0.6674, 0.6677, 0.5388], ["Ga", 0.8328, 0.9997, 0.5398], ["Ga", 0.666, 0.1652, 0.5397], ["Ga", 0.8322, 0.499, 0.5399], ["Ga", 0.0005, 0.8331, 0.5393], ["Ga", 0.9997, 0.334, 0.5409], ["N", 0.0, 0.5, 0.5263], ["N", 0.1667, 0.8333, 0.5263], ["N", 0.0, 0.0, 0.5263], ["N", 0.1667, 0.3333, 0.5263], ["N", 0.3333, 0.6667, 0.5263], ["N", 0.3333, 0.1667, 0.5263], ["N", 0.5, 0.5, 0.5263], ["N", 0.6667, 0.8333, 0.5263], ["N", 0.5, 0.0, 0.5263], ["N", 0.6667, 0.3333, 0.5263], ["N", 0.8333, 0.6667, 0.5263], ["N", 0.8333, 0.1667, 0.5263], ["Ga", 0.0, 0.5, 0.4848], ["Ga", 0.1667, 0.8333, 0.4848], ["Ga", 0.0, 0.0, 0.4848], ["Ga", 0.1667, 0.3333, 0.4848], ["Ga", 0.3333, 0.6667, 0.4848], ["Ga", 0.3333, 0.1667, 0.4848], ["Ga", 0.5, 0.5, 0.4848], ["Ga", 0.6667, 0.8333, 0.4848], ["Ga", 0.5, 0.0, 0.4848], ["Ga", 0.6667, 0.3333, 0.4848], ["Ga", 0.8333, 0.6667, 0.4848], ["Ga", 0.8333, 0.1667, 0.4848], ["N", 0.1667, 0.6667, 0.4713], ["N", 0.3333, 1.0, 0.4713], ["N", 0.1667, 0.1667, 0.4713], ["N", 0.3333, 0.5, 0.4713], ["N", 0.5, 0.8333, 0.4713], ["N", 0.5, 0.3333, 0.4713], ["N", 0.6667, 0.6667, 0.4713], ["N", 0.8333, 1.0, 0.4713], ["N", 0.6667, 0.1667, 0.4713], ["N", 0.8333, 0.5, 0.4713], ["N", 0.0, 0.8333, 0.4713], ["N", 1.0, 0.3333, 0.4713], ["Ga", 0.1667, 0.6667, 0.4298], ["Ga", 0.3333, 1.0, 0.4298], ["Ga", 0.1667, 0.1667, 0.4298], ["Ga", 0.3333, 0.5, 0.4298], ["Ga", 0.5, 0.8333, 0.4298], ["Ga", 0.5, 0.3333, 0.4298], ["Ga", 0.6667, 0.6667, 0.4298], ["Ga", 0.8333, 1.0, 0.4298], ["Ga", 0.6667, 0.1667, 0.4298], ["Ga", 0.8333, 0.5, 0.4298], ["Ga", 0.0, 0.8333, 0.4298], ["Ga", 1.0, 0.3333, 0.4298], ["N", 0.0, 0.5, 0.4162], ["N", 0.1667, 0.8333, 0.4162], ["N", 0.0, 0.0, 0.4162], ["N", 0.1667, 0.3333, 0.4162], ["N", 0.3333, 0.6667, 0.4162], ["N", 0.3333, 0.1667, 0.4162], ["N", 0.5, 0.5, 0.4162], ["N", 0.6667, 0.8333, 0.4162], ["N", 0.5, 0.0, 0.4162], ["N", 0.6667, 0.3333, 0.4162], ["N", 0.8333, 0.6667, 0.4162], ["N", 0.8333, 0.1667, 0.4162], ["Ga", 0.0, 0.5, 0.3747], ["Ga", 0.1667, 0.8333, 0.3747], ["Ga", 0.0, 0.0, 0.3747], ["Ga", 0.1667, 0.3333, 0.3747], ["Ga", 0.3333, 0.6667, 0.3747], ["Ga", 0.3333, 0.1667, 0.3747], ["Ga", 0.5, 0.5, 0.3747], ["Ga", 0.6667, 0.8333, 0.3747], ["Ga", 0.5, 0.0, 0.3747], ["Ga", 0.6667, 0.3333, 0.3747], ["Ga", 0.8333, 0.6667, 0.3747], ["Ga", 0.8333, 0.1667, 0.3747], ["N", 0.1667, 0.6667, 0.3611], ["N", 0.3333, 1.0, 0.3611], ["N", 0.1667, 0.1667, 0.3611], ["N", 0.3333, 0.5, 0.3611], ["N", 0.5, 0.8333, 0.3611], ["N", 0.5, 0.3333, 0.3611], ["N", 0.6667, 0.6667, 0.3611], ["N", 0.8333, 1.0, 0.3611], ["N", 0.6667, 0.1667, 0.3611], ["N", 0.8333, 0.5, 0.3611], ["N", 0.0, 0.8333, 0.3611], ["N", 1.0, 0.3333, 0.3611], ["H", 0.3333, 1.0, 0.3395], ["H", 0.1667, 0.1667, 0.3395], ["H", 0.3333, 0.5, 0.3395], ["H", 0.5, 0.8333, 0.3395], ["H", 0.6667, 0.6667, 0.3395], ["H", 0.6667, 0.1667, 0.3395], ["H", 0.8333, 0.5, 0.3395], ["H", 0.0, 0.8333, 0.3395], ["H", 1.0, 0.3333, 0.3395], ["Ga", 0.9945, 0.494, 0.9999], ["Ga", 0.1725, 0.8311, 0.9943], ["Ga", 0.002, 0.9977, 0.0002], ["Ga", 0.1445, 0.3179, 0.0014], ["Ga", 0.3359, 0.6634, 0.0026], ["Ga", 0.3367, 0.166, 0.001], ["Ga", 0.4883, 0.4883, 0.9982], ["Ga", 0.6639, 0.8368, 0.0031], ["Ga", 0.523, 0.0099, 0.9979], ["Ga", 0.6667, 0.3317, 0.0019], ["Ga", 0.8371, 0.6678, 0.0009], ["Ga", 0.835, 0.1623, 0.9949], ["N", 0.1674, 0.6656, 0.0114], ["N", 0.342, 0.9973, 0.0099], ["N", 0.1667, 0.162, 0.014], ["N", 0.3232, 0.4885, 0.0136], ["N", 0.4993, 0.8349, 0.0148], ["N", 0.4978, 0.3338, 0.0147], ["N", 0.6614, 0.6633, 0.0101], ["N", 0.835, 0.9978, 0.0129], ["N", 0.6758, 0.1714, 0.015], ["N", 0.8311, 0.5021, 0.0143], ["N", 0.007, 0.8318, 0.0134], ["N", 0.9902, 0.3313, 0.0154], ["Ga", 0.1658, 0.6669, 0.054], ["Ga", 0.3346, 0.9984, 0.0534], ["Ga", 0.1668, 0.1662, 0.0552], ["Ga", 0.3317, 0.4976, 0.055], ["Ga", 0.4997, 0.8346, 0.0558], ["Ga", 0.4998, 0.3336, 0.0554], ["Ga", 0.6658, 0.6653, 0.0546], ["Ga", 0.8347, 0.0021, 0.0548], ["Ga", 0.6687, 0.1671, 0.0551], ["Ga", 0.8332, 0.4997, 0.0553], ["Ga", 0.0021, 0.8335, 0.0545], ["Ga", 0.9978, 0.3328, 0.0554], ["N", 0.0, 0.5, 0.0686], ["N", 0.1667, 0.8333, 0.0686], ["N", 0.0, 0.0, 0.0686], ["N", 0.1667, 0.3333, 0.0686], ["N", 0.3333, 0.6667, 0.0686], ["N", 0.3333, 0.1667, 0.0686], ["N", 0.5, 0.5, 0.0686], ["N", 0.6667, 0.8333, 0.0686], ["N", 0.5, 0.0, 0.0686], ["N", 0.6667, 0.3333, 0.0686], ["N", 0.8333, 0.6667, 0.0686], ["N", 0.8333, 0.1667, 0.0686], ["Ga", 0.0, 0.5, 0.1101], ["Ga", 0.1667, 0.8333, 0.1101], ["Ga", 0.0, 0.0, 0.1101], ["Ga", 0.1667, 0.3333, 0.1101], ["Ga", 0.3333, 0.6667, 0.1101], ["Ga", 0.3333, 0.1667, 0.1101], ["Ga", 0.5, 0.5, 0.1101], ["Ga", 0.6667, 0.8333, 0.1101], ["Ga", 0.5, 0.0, 0.1101], ["Ga", 0.6667, 0.3333, 0.1101], ["Ga", 0.8333, 0.6667, 0.1101], ["Ga", 0.8333, 0.1667, 0.1101], ["N", 0.1667, 0.6667, 0.1237], ["N", 0.3333, 1.0, 0.1237], ["N", 0.1667, 0.1667, 0.1237], ["N", 0.3333, 0.5, 0.1237], ["N", 0.5, 0.8333, 0.1237], ["N", 0.5, 0.3333, 0.1237], ["N", 0.6667, 0.6667, 0.1237], ["N", 0.8333, 1.0, 0.1237], ["N", 0.6667, 0.1667, 0.1237], ["N", 0.8333, 0.5, 0.1237], ["N", 0.0, 0.8333, 0.1237], ["N", 1.0, 0.3333, 0.1237], ["Ga", 0.1667, 0.6667, 0.1652], ["Ga", 0.3333, 1.0, 0.1652], ["Ga", 0.1667, 0.1667, 0.1652], ["Ga", 0.3333, 0.5, 0.1652], ["Ga", 0.5, 0.8333, 0.1652], ["Ga", 0.5, 0.3333, 0.1652], ["Ga", 0.6667, 0.6667, 0.1652], ["Ga", 0.8333, 1.0, 0.1652], ["Ga", 0.6667, 0.1667, 0.1652], ["Ga", 0.8333, 0.5, 0.1652], ["Ga", 0.0, 0.8333, 0.1652], ["Ga", 1.0, 0.3333, 0.1652], ["N", 0.0, 0.5, 0.1788], ["N", 0.1667, 0.8333, 0.1788], ["N", 0.0, 0.0, 0.1788], ["N", 0.1667, 0.3333, 0.1788], ["N", 0.3333, 0.6667, 0.1788], ["N", 0.3333, 0.1667, 0.1788], ["N", 0.5, 0.5, 0.1788], ["N", 0.6667, 0.8333, 0.1788], ["N", 0.5, 0.0, 0.1788], ["N", 0.6667, 0.3333, 0.1788], ["N", 0.8333, 0.6667, 0.1788], ["N", 0.8333, 0.1667, 0.1788], ["Ga", 0.0, 0.5, 0.2203], ["Ga", 0.1667, 0.8333, 0.2203], ["Ga", 0.0, 0.0, 0.2203], ["Ga", 0.1667, 0.3333, 0.2203], ["Ga", 0.3333, 0.6667, 0.2203], ["Ga", 0.3333, 0.1667, 0.2203], ["Ga", 0.5, 0.5, 0.2203], ["Ga", 0.6667, 0.8333, 0.2203], ["Ga", 0.5, 0.0, 0.2203], ["Ga", 0.6667, 0.3333, 0.2203], ["Ga", 0.8333, 0.6667, 0.2203], ["Ga", 0.8333, 0.1667, 0.2203], ["N", 0.1667, 0.6667, 0.2339], ["N", 0.3333, 1.0, 0.2339], ["N", 0.1667, 0.1667, 0.2339], ["N", 0.3333, 0.5, 0.2339], ["N", 0.5, 0.8333, 0.2339], ["N", 0.5, 0.3333, 0.2339], ["N", 0.6667, 0.6667, 0.2339], ["N", 0.8333, 1.0, 0.2339], ["N", 0.6667, 0.1667, 0.2339], ["N", 0.8333, 0.5, 0.2339], ["N", 0.0, 0.8333, 0.2339], ["N", 1.0, 0.3333, 0.2339], ["H", 0.3333, 1.0, 0.2555], ["H", 0.1667, 0.1667, 0.2555], ["H", 0.3333, 0.5, 0.2555], ["H", 0.5, 0.8333, 0.2555], ["H", 0.6667, 0.6667, 0.2555], ["H", 0.6667, 0.1667, 0.2555], ["H", 0.8333, 0.5, 0.2555], ["H", 0.0, 0.8333, 0.2555], ["H", 1.0, 0.3333, 0.2555], ["N", 0.9521, 0.5075, 0.6379], ["O", 0.761, 0.4646, 0.9197], ["P", 0.2789, 0.14, 0.8032], ["Al", 0.6367, 0.492, 0.701], ["O", 0.5482, 0.8845, 0.9205], ["O", 0.9205, 0.0886, 0.6779], ["O", 0.198, 0.9483, 0.883], ["O", 0.3258, 0.8834, 0.8289], ["P", 0.8898, 0.1287, 0.8966], ["O", 0.0173, 0.5048, 0.7429], ["O", 0.8621, 0.7199, 0.8116], ["O", 0.3837, 0.8671, 0.7017], ["Al", 0.4324, 0.7499, 0.898], ["O", 0.8326, 0.6016, 0.86], ["P", 0.3835, 0.0069, 0.7041], ["O", 0.4151, 0.0699, 0.7338], ["O", 0.2384, 0.9746, 0.6949], ["O", 0.2247, 0.27, 0.9259], ["O", 0.8059, 0.2444, 0.7891], ["O", 0.4223, 0.6793, 0.9666], ["O", 0.0053, 0.8095, 0.7365], ["O", 0.0109, 0.2106, 0.9705], ["O", 0.9762, 0.8472, 0.6777], ["O", 0.3652, 0.2109, 0.7766], ["O", 0.9835, 0.9468, 0.962], ["P", 0.8452, 0.7219, 0.7351], ["N", 0.6606, 0.4263, 0.6657], ["Al", 0.7717, 0.9892, 0.6558], ["O", 0.4623, 0.2949, 0.9191], ["O", 0.6327, 0.6448, 0.6848], ["O", 0.9418, 0.8624, 0.8548], ["Al", 0.7224, 0.7189, 0.7948], ["O", 0.6206, 0.2995, 0.9657], ["N", 0.4267, 0.4513, 0.9572], ["N", 0.6504, 0.82, 0.6347], ["O", 0.9868, 0.075, 0.8883], ["O", 0.5042, 0.9752, 0.6354], ["O", 0.0092, 0.9745, 0.6322], ["Al", 0.6468, 0.7879, 0.7047], ["Al", 0.2928, 0.685, 0.7057], ["N", 0.5304, 0.1095, 0.8627], ["Al", 0.4763, 0.2418, 0.7471], ["N", 0.7105, 0.2739, 0.6328], ["O", 0.8045, 0.5953, 0.716], ["Al", 0.1723, 0.8184, 0.8072], ["O", 0.8026, 0.0399, 0.9241], ["P", 0.6712, 0.247, 0.7936], ["N", 0.5375, 0.5088, 0.6296], ["P", 0.5298, 0.7362, 0.8369], ["O", 0.8756, 0.6812, 0.9601], ["Al", 0.8461, 0.1758, 0.758], ["P", 0.5987, 0.8749, 0.759], ["O", 0.8664, 0.1427, 0.6328], ["Al", 0.5361, 0.1409, 0.6485], ["O", 0.6308, 0.9043, 0.6812], ["Al", 0.146, 0.7942, 0.9094], ["O", 0.847, 0.3723, 0.6832], ["O", 0.2004, 0.4689, 0.9529], ["P", 0.6547, 0.0251, 0.9333], ["Al", 0.9164, 0.5577, 0.9405], ["O", 0.5437, 0.7705, 0.7342], ["O", 0.182, 0.9811, 0.7973], ["P", 0.7996, 0.4018, 0.6543], ["O", 0.5018, 0.7076, 0.8687], ["Al", 0.8516, 0.5057, 0.887], ["P", 0.1465, 0.5735, 0.762], ["Al", 0.0773, 0.9423, 0.7093], ["O", 0.3978, 0.6921, 0.8193], ["Al", 0.0161, 0.1851, 0.7089], ["O", 0.7652, 0.6641, 0.7628], ["O", 0.6941, 0.0223, 0.7476], ["P", 0.359, 0.2948, 0.9408], ["Al", 0.6668, 0.6686, 0.6477], ["O", 0.5464, 0.0902, 0.8061], ["Al", 0.6204, 0.301, 0.9304], ["O", 0.0607, 0.7343, 0.8358], ["O", 0.844, 0.7155, 0.6344], ["N", 0.4341, 0.2221, 0.6344], ["O", 0.9823, 0.2763, 0.9094], ["O", 0.1578, 0.4618, 0.7808], ["Al", 0.285, 0.4456, 0.67], ["N", 0.1416, 0.8205, 0.9528], ["O", 0.4741, 0.8695, 0.774], ["P", 0.6822, 0.1743, 0.881], ["O", 0.3199, 0.1774, 0.9621], ["O", 0.7595, 0.3319, 0.8747], ["Al", 0.0329, 0.9454, 0.8856], ["O", 0.3829, 0.5934, 0.9165], ["N", 0.9835, 0.8261, 0.9145], ["N", 0.117, 0.8095, 0.6368], ["O", 0.1984, 0.2204, 0.8087], ["O", 0.3005, 0.6957, 0.6352], ["O", 0.9827, 0.1633, 0.7715], ["P", 0.3596, 0.5497, 0.9475], ["Al", 0.3373, 0.9453, 0.8652], ["P", 0.9969, 0.8409, 0.6461], ["O", 0.4992, 0.1102, 0.6844], ["O", 0.519, 0.3769, 0.7247], ["N", 0.6401, 0.1501, 0.9155], ["O", 0.1741, 0.3482, 0.636], ["Al", 0.0153, 0.245, 0.6559], ["O", 0.31, 0.8076, 0.891], ["Al", 0.4822, 0.807, 0.6538], ["O", 0.612, 0.6685, 0.8253], ["P", 0.9204, 0.7281, 0.8411], ["O", 0.9544, 0.4614, 0.9627], ["N", 0.3674, 0.1553, 0.8316], ["P", 0.5035, 0.3754, 0.649], ["P", 0.5216, 0.1841, 0.833], ["O", 0.4028, 0.3774, 0.6725], ["O", 0.6839, 0.8406, 0.7797], ["O", 0.0973, 0.0982, 0.7198], ["N", 0.7808, 0.1127, 0.8734], ["Al", 0.1215, 0.2911, 0.7873], ["O", 0.6318, 0.2751, 0.7646], ["O", 0.1525, 0.689, 0.7815], ["Al", 0.1237, 0.6548, 0.6521], ["O", 0.1252, 0.6141, 0.6889], ["O", 0.9144, 0.2519, 0.725], ["Al", 0.0878, 0.2987, 0.9391], ["O", 0.8039, 0.8262, 0.7221], ["P", 0.0017, 0.8333, 0.9473], ["Al", 0.4689, 0.8858, 0.811], ["N", 0.6512, 0.3239, 0.8203], ["O", 0.2708, 0.6341, 0.7414], ["N", 0.112, 0.3563, 0.6882], ["O", 0.6072, 0.8979, 0.8324], ["N", 0.6581, 0.0311, 0.9671], ["O", 0.3822, 0.6354, 0.68], ["Al", 0.9989, 0.4265, 0.7063], ["O", 0.0154, 0.6051, 0.9064]]}, "structure_after_r2scan": {"lattice_angstrom": [[9.567, 5.524, 0.0], [-9.567, 5.524, 0.0], [0.0, 0.0, 47.157]], "sites_fractional": [["Ga", 0.9855, 0.4964, 0.5978], ["Ga", 0.1611, 0.8316, 0.5967], ["Ga", 0.0008, 0.0002, 0.5928], ["Ga", 0.1688, 0.3373, 0.596], ["Ga", 0.3237, 0.6661, 0.5959], ["Ga", 0.3451, 0.1745, 0.5975], ["Ga", 0.5032, 0.4998, 0.5917], ["Ga", 0.6642, 0.8315, 0.5946], ["Ga", 0.4969, 0.9901, 0.5948], ["Ga", 0.6664, 0.324, 0.5957], ["Ga", 0.832, 0.6684, 0.5926], ["Ga", 0.8311, 0.1655, 0.595], ["N", 0.1562, 0.6621, 0.5825], ["N", 0.3312, 0.9987, 0.5836], ["N", 0.1724, 0.1702, 0.5832], ["N", 0.3324, 0.503, 0.582], ["N", 0.4937, 0.8259, 0.5811], ["N", 0.5048, 0.3325, 0.5797], ["N", 0.6687, 0.6701, 0.5797], ["N", 0.8329, 0.999, 0.5809], ["N", 0.6621, 0.1565, 0.5806], ["N", 0.8257, 0.4978, 0.5815], ["N", 0.9995, 0.8329, 0.5801], ["N", 0.9986, 0.3356, 0.5829], ["Ga", 0.1646, 0.6657, 0.5408], ["Ga", 0.3329, 0.0002, 0.541], ["Ga", 0.1688, 0.168, 0.5407], ["Ga", 0.3327, 0.5009, 0.5402], ["Ga", 0.4991, 0.8323, 0.5399], ["Ga", 0.5009, 0.3326, 0.5394], ["Ga", 0.6675, 0.6677, 0.539], ["Ga", 0.8329, 0.9998, 0.5398], ["Ga", 0.6659, 0.1652, 0.5397], ["Ga", 0.8322, 0.4992, 0.54], ["Ga", 0.0004, 0.8331, 0.5393], ["Ga", 0.9999, 0.3342, 0.5408], ["N", 0.0, 0.5, 0.5263], ["N", 0.1667, 0.8333, 0.5263], ["N", 0.0, 0.0, 0.5263], ["N", 0.1667, 0.3333, 0.5263], ["N", 0.3333, 0.6667, 0.5263], ["N", 0.3333, 0.1667, 0.5263], ["N", 0.5, 0.5, 0.5263], ["N", 0.6667, 0.8333, 0.5263], ["N", 0.5, 0.0, 0.5263], ["N", 0.6667, 0.3333, 0.5263], ["N", 0.8333, 0.6667, 0.5263], ["N", 0.8333, 0.1667, 0.5263], ["Ga", 0.0, 0.5, 0.4848], ["Ga", 0.1667, 0.8333, 0.4848], ["Ga", 0.0, 0.0, 0.4848], ["Ga", 0.1667, 0.3333, 0.4848], ["Ga", 0.3333, 0.6667, 0.4848], ["Ga", 0.3333, 0.1667, 0.4848], ["Ga", 0.5, 0.5, 0.4848], ["Ga", 0.6667, 0.8333, 0.4848], ["Ga", 0.5, 0.0, 0.4848], ["Ga", 0.6667, 0.3333, 0.4848], ["Ga", 0.8333, 0.6667, 0.4848], ["Ga", 0.8333, 0.1667, 0.4848], ["N", 0.1667, 0.6667, 0.4713], ["N", 0.3333, 1.0, 0.4713], ["N", 0.1667, 0.1667, 0.4713], ["N", 0.3333, 0.5, 0.4713], ["N", 0.5, 0.8333, 0.4713], ["N", 0.5, 0.3333, 0.4713], ["N", 0.6667, 0.6667, 0.4713], ["N", 0.8333, 1.0, 0.4713], ["N", 0.6667, 0.1667, 0.4713], ["N", 0.8333, 0.5, 0.4713], ["N", 0.0, 0.8333, 0.4713], ["N", 1.0, 0.3333, 0.4713], ["Ga", 0.1667, 0.6667, 0.4298], ["Ga", 0.3333, 1.0, 0.4298], ["Ga", 0.1667, 0.1667, 0.4298], ["Ga", 0.3333, 0.5, 0.4298], ["Ga", 0.5, 0.8333, 0.4298], ["Ga", 0.5, 0.3333, 0.4298], ["Ga", 0.6667, 0.6667, 0.4298], ["Ga", 0.8333, 1.0, 0.4298], ["Ga", 0.6667, 0.1667, 0.4298], ["Ga", 0.8333, 0.5, 0.4298], ["Ga", 0.0, 0.8333, 0.4298], ["Ga", 1.0, 0.3333, 0.4298], ["N", 0.0, 0.5, 0.4162], ["N", 0.1667, 0.8333, 0.4162], ["N", 0.0, 0.0, 0.4162], ["N", 0.1667, 0.3333, 0.4162], ["N", 0.3333, 0.6667, 0.4162], ["N", 0.3333, 0.1667, 0.4162], ["N", 0.5, 0.5, 0.4162], ["N", 0.6667, 0.8333, 0.4162], ["N", 0.5, 0.0, 0.4162], ["N", 0.6667, 0.3333, 0.4162], ["N", 0.8333, 0.6667, 0.4162], ["N", 0.8333, 0.1667, 0.4162], ["Ga", 0.0, 0.5, 0.3747], ["Ga", 0.1667, 0.8333, 0.3747], ["Ga", 0.0, 0.0, 0.3747], ["Ga", 0.1667, 0.3333, 0.3747], ["Ga", 0.3333, 0.6667, 0.3747], ["Ga", 0.3333, 0.1667, 0.3747], ["Ga", 0.5, 0.5, 0.3747], ["Ga", 0.6667, 0.8333, 0.3747], ["Ga", 0.5, 0.0, 0.3747], ["Ga", 0.6667, 0.3333, 0.3747], ["Ga", 0.8333, 0.6667, 0.3747], ["Ga", 0.8333, 0.1667, 0.3747], ["N", 0.1667, 0.6667, 0.3611], ["N", 0.3333, 1.0, 0.3611], ["N", 0.1667, 0.1667, 0.3611], ["N", 0.3333, 0.5, 0.3611], ["N", 0.5, 0.8333, 0.3611], ["N", 0.5, 0.3333, 0.3611], ["N", 0.6667, 0.6667, 0.3611], ["N", 0.8333, 1.0, 0.3611], ["N", 0.6667, 0.1667, 0.3611], ["N", 0.8333, 0.5, 0.3611], ["N", 0.0, 0.8333, 0.3611], ["N", 1.0, 0.3333, 0.3611], ["H", 0.3333, 1.0, 0.3395], ["H", 0.1667, 0.1667, 0.3395], ["H", 0.3333, 0.5, 0.3395], ["H", 0.5, 0.8333, 0.3395], ["H", 0.6667, 0.6667, 0.3395], ["H", 0.6667, 0.1667, 0.3395], ["H", 0.8333, 0.5, 0.3395], ["H", 0.0, 0.8333, 0.3395], ["H", 1.0, 0.3333, 0.3395], ["Ga", 0.9963, 0.4965, 0.0001], ["Ga", 0.174, 0.8335, 0.9948], ["Ga", 0.0035, 0.9997, 0.0004], ["Ga", 0.146, 0.32, 0.0015], ["Ga", 0.3379, 0.6661, 0.0028], ["Ga", 0.3382, 0.1691, 0.001], ["Ga", 0.4899, 0.4911, 0.9983], ["Ga", 0.665, 0.8392, 0.0025], ["Ga", 0.5253, 0.0129, 0.9978], ["Ga", 0.668, 0.3337, 0.0021], ["Ga", 0.8388, 0.6701, 0.0006], ["Ga", 0.8361, 0.1642, 0.995], ["N", 0.1694, 0.6679, 0.0117], ["N", 0.3437, 0.0005, 0.0099], ["N", 0.1679, 0.1638, 0.0142], ["N", 0.3245, 0.4908, 0.0136], ["N", 0.5012, 0.8376, 0.0149], ["N", 0.4993, 0.3365, 0.0147], ["N", 0.6632, 0.666, 0.0101], ["N", 0.8363, 0.9999, 0.0128], ["N", 0.6775, 0.1736, 0.0152], ["N", 0.8327, 0.5045, 0.0142], ["N", 0.0079, 0.8337, 0.0135], ["N", 0.9913, 0.3331, 0.0154], ["Ga", 0.166, 0.6672, 0.0541], ["Ga", 0.335, 0.999, 0.0533], ["Ga", 0.1669, 0.1664, 0.0553], ["Ga", 0.3317, 0.4976, 0.055], ["Ga", 0.5, 0.8351, 0.0558], ["Ga", 0.5, 0.3339, 0.0554], ["Ga", 0.666, 0.6657, 0.0544], ["Ga", 0.8348, 0.0023, 0.0547], ["Ga", 0.6687, 0.1674, 0.0551], ["Ga", 0.8333, 0.5, 0.0551], ["Ga", 0.0021, 0.8337, 0.0546], ["Ga", 0.9977, 0.3329, 0.0554], ["N", 0.0, 0.5, 0.0686], ["N", 0.1667, 0.8333, 0.0686], ["N", 0.0, 0.0, 0.0686], ["N", 0.1667, 0.3333, 0.0686], ["N", 0.3333, 0.6667, 0.0686], ["N", 0.3333, 0.1667, 0.0686], ["N", 0.5, 0.5, 0.0686], ["N", 0.6667, 0.8333, 0.0686], ["N", 0.5, 0.0, 0.0686], ["N", 0.6667, 0.3333, 0.0686], ["N", 0.8333, 0.6667, 0.0686], ["N", 0.8333, 0.1667, 0.0686], ["Ga", 0.0, 0.5, 0.1101], ["Ga", 0.1667, 0.8333, 0.1101], ["Ga", 0.0, 0.0, 0.1101], ["Ga", 0.1667, 0.3333, 0.1101], ["Ga", 0.3333, 0.6667, 0.1101], ["Ga", 0.3333, 0.1667, 0.1101], ["Ga", 0.5, 0.5, 0.1101], ["Ga", 0.6667, 0.8333, 0.1101], ["Ga", 0.5, 0.0, 0.1101], ["Ga", 0.6667, 0.3333, 0.1101], ["Ga", 0.8333, 0.6667, 0.1101], ["Ga", 0.8333, 0.1667, 0.1101], ["N", 0.1667, 0.6667, 0.1237], ["N", 0.3333, 1.0, 0.1237], ["N", 0.1667, 0.1667, 0.1237], ["N", 0.3333, 0.5, 0.1237], ["N", 0.5, 0.8333, 0.1237], ["N", 0.5, 0.3333, 0.1237], ["N", 0.6667, 0.6667, 0.1237], ["N", 0.8333, 1.0, 0.1237], ["N", 0.6667, 0.1667, 0.1237], ["N", 0.8333, 0.5, 0.1237], ["N", 0.0, 0.8333, 0.1237], ["N", 1.0, 0.3333, 0.1237], ["Ga", 0.1667, 0.6667, 0.1652], ["Ga", 0.3333, 1.0, 0.1652], ["Ga", 0.1667, 0.1667, 0.1652], ["Ga", 0.3333, 0.5, 0.1652], ["Ga", 0.5, 0.8333, 0.1652], ["Ga", 0.5, 0.3333, 0.1652], ["Ga", 0.6667, 0.6667, 0.1652], ["Ga", 0.8333, 1.0, 0.1652], ["Ga", 0.6667, 0.1667, 0.1652], ["Ga", 0.8333, 0.5, 0.1652], ["Ga", 0.0, 0.8333, 0.1652], ["Ga", 1.0, 0.3333, 0.1652], ["N", 0.0, 0.5, 0.1788], ["N", 0.1667, 0.8333, 0.1788], ["N", 0.0, 0.0, 0.1788], ["N", 0.1667, 0.3333, 0.1788], ["N", 0.3333, 0.6667, 0.1788], ["N", 0.3333, 0.1667, 0.1788], ["N", 0.5, 0.5, 0.1788], ["N", 0.6667, 0.8333, 0.1788], ["N", 0.5, 0.0, 0.1788], ["N", 0.6667, 0.3333, 0.1788], ["N", 0.8333, 0.6667, 0.1788], ["N", 0.8333, 0.1667, 0.1788], ["Ga", 0.0, 0.5, 0.2203], ["Ga", 0.1667, 0.8333, 0.2203], ["Ga", 0.0, 0.0, 0.2203], ["Ga", 0.1667, 0.3333, 0.2203], ["Ga", 0.3333, 0.6667, 0.2203], ["Ga", 0.3333, 0.1667, 0.2203], ["Ga", 0.5, 0.5, 0.2203], ["Ga", 0.6667, 0.8333, 0.2203], ["Ga", 0.5, 0.0, 0.2203], ["Ga", 0.6667, 0.3333, 0.2203], ["Ga", 0.8333, 0.6667, 0.2203], ["Ga", 0.8333, 0.1667, 0.2203], ["N", 0.1667, 0.6667, 0.2339], ["N", 0.3333, 1.0, 0.2339], ["N", 0.1667, 0.1667, 0.2339], ["N", 0.3333, 0.5, 0.2339], ["N", 0.5, 0.8333, 0.2339], ["N", 0.5, 0.3333, 0.2339], ["N", 0.6667, 0.6667, 0.2339], ["N", 0.8333, 1.0, 0.2339], ["N", 0.6667, 0.1667, 0.2339], ["N", 0.8333, 0.5, 0.2339], ["N", 0.0, 0.8333, 0.2339], ["N", 1.0, 0.3333, 0.2339], ["H", 0.3333, 1.0, 0.2555], ["H", 0.1667, 0.1667, 0.2555], ["H", 0.3333, 0.5, 0.2555], ["H", 0.5, 0.8333, 0.2555], ["H", 0.6667, 0.6667, 0.2555], ["H", 0.6667, 0.1667, 0.2555], ["H", 0.8333, 0.5, 0.2555], ["H", 0.0, 0.8333, 0.2555], ["H", 1.0, 0.3333, 0.2555], ["N", 0.9526, 0.5066, 0.6383], ["O", 0.7668, 0.4687, 0.92], ["P", 0.2841, 0.1346, 0.8026], ["Al", 0.6396, 0.4937, 0.7014], ["O", 0.5554, 0.8907, 0.9202], ["O", 0.9208, 0.0904, 0.678], ["O", 0.2041, 0.9538, 0.8826], ["O", 0.3321, 0.8821, 0.8291], ["P", 0.8959, 0.1337, 0.8969], ["O", 0.0188, 0.5051, 0.7428], ["O", 0.8679, 0.7216, 0.8118], ["O", 0.384, 0.8649, 0.7008], ["Al", 0.4394, 0.7566, 0.8977], ["O", 0.8377, 0.6074, 0.8606], ["P", 0.3858, 0.0054, 0.7037], ["O", 0.4182, 0.0653, 0.7336], ["O", 0.2416, 0.9761, 0.6947], ["O", 0.2311, 0.2789, 0.9256], ["O", 0.8142, 0.245, 0.7893], ["O", 0.4269, 0.6852, 0.967], ["O", 0.0101, 0.8126, 0.736], ["O", 0.0174, 0.217, 0.9703], ["O", 0.9785, 0.85, 0.6777], ["O", 0.3714, 0.2052, 0.7762], ["O", 0.9876, 0.9507, 0.9622], ["P", 0.8499, 0.7251, 0.735], ["N", 0.6597, 0.4251, 0.6663], ["Al", 0.7724, 0.9915, 0.6559], ["O", 0.4679, 0.3001, 0.9196], ["O", 0.6359, 0.6472, 0.6851], ["O", 0.9515, 0.8673, 0.8544], ["Al", 0.7282, 0.7197, 0.7949], ["O", 0.6218, 0.2983, 0.966], ["N", 0.4311, 0.4579, 0.9572], ["N", 0.6511, 0.822, 0.6349], ["O", 0.9916, 0.0787, 0.8885], ["O", 0.5042, 0.9759, 0.6355], ["O", 0.0084, 0.9747, 0.6322], ["Al", 0.6504, 0.7904, 0.7049], ["Al", 0.293, 0.6828, 0.7055], ["N", 0.5383, 0.1137, 0.8626], ["Al", 0.4828, 0.2382, 0.7468], ["N", 0.71, 0.2747, 0.6331], ["O", 0.8081, 0.5985, 0.7158], ["Al", 0.1783, 0.8131, 0.8074], ["O", 0.8089, 0.0467, 0.9245], ["P", 0.6779, 0.2443, 0.7932], ["N", 0.539, 0.5101, 0.6302], ["P", 0.5367, 0.7357, 0.8372], ["O", 0.8799, 0.6857, 0.96], ["Al", 0.8503, 0.1711, 0.7584], ["P", 0.5989, 0.8719, 0.7591], ["O", 0.8671, 0.1441, 0.6328], ["Al", 0.5354, 0.1414, 0.6485], ["O", 0.6328, 0.906, 0.6815], ["Al", 0.1531, 0.8007, 0.9091], ["O", 0.8471, 0.3737, 0.6836], ["O", 0.2057, 0.4768, 0.9527], ["P", 0.6601, 0.0305, 0.9334], ["Al", 0.9229, 0.5634, 0.9404], ["O", 0.5441, 0.7698, 0.7339], ["O", 0.1875, 0.9755, 0.7973], ["P", 0.7999, 0.4021, 0.6546], ["O", 0.5098, 0.7106, 0.8691], ["Al", 0.857, 0.5106, 0.8873], ["P", 0.1487, 0.5682, 0.7618], ["Al", 0.0812, 0.9451, 0.7089], ["O", 0.4039, 0.6904, 0.8198], ["Al", 0.0199, 0.1866, 0.7087], ["O", 0.7733, 0.6672, 0.763], ["O", 0.6956, 0.0202, 0.7483], ["P", 0.364, 0.3019, 0.9407], ["Al", 0.6673, 0.671, 0.6479], ["O", 0.5555, 0.0882, 0.8062], ["Al", 0.6256, 0.3055, 0.9307], ["O", 0.0654, 0.7325, 0.8361], ["O", 0.8439, 0.7161, 0.6348], ["N", 0.4332, 0.2229, 0.6348], ["O", 0.9886, 0.282, 0.9093], ["O", 0.1574, 0.4525, 0.7796], ["Al", 0.2843, 0.4457, 0.6698], ["N", 0.145, 0.8241, 0.9533], ["O", 0.4742, 0.866, 0.7742], ["P", 0.6889, 0.18, 0.881], ["O", 0.322, 0.185, 0.9624], ["O", 0.7659, 0.3373, 0.8747], ["Al", 0.0399, 0.9509, 0.8854], ["O", 0.3897, 0.6019, 0.9167], ["N", 0.9905, 0.8328, 0.9145], ["N", 0.1162, 0.8092, 0.6368], ["O", 0.2035, 0.2147, 0.808], ["O", 0.301, 0.6978, 0.6353], ["O", 0.9816, 0.1515, 0.7726], ["P", 0.365, 0.557, 0.9475], ["Al", 0.3433, 0.9516, 0.8647], ["P", 0.9969, 0.8419, 0.6461], ["O", 0.5019, 0.11, 0.6844], ["O", 0.525, 0.3766, 0.7253], ["N", 0.6467, 0.1562, 0.9156], ["O", 0.1747, 0.3498, 0.6359], ["Al", 0.0156, 0.2464, 0.656], ["O", 0.3169, 0.8142, 0.891], ["Al", 0.4823, 0.8085, 0.6541], ["O", 0.6187, 0.6676, 0.8256], ["P", 0.9273, 0.7311, 0.8412], ["O", 0.9571, 0.4651, 0.9628], ["N", 0.3735, 0.1514, 0.8312], ["P", 0.5031, 0.3762, 0.6496], ["P", 0.5291, 0.1843, 0.8324], ["O", 0.4028, 0.3783, 0.6729], ["O", 0.682, 0.8345, 0.7796], ["O", 0.1017, 0.1007, 0.7197], ["N", 0.7869, 0.1178, 0.8736], ["Al", 0.1222, 0.2826, 0.7871], ["O", 0.6376, 0.2683, 0.7641], ["O", 0.1569, 0.682, 0.7821], ["Al", 0.1238, 0.6555, 0.6523], ["O", 0.1256, 0.6143, 0.689], ["O", 0.9195, 0.2514, 0.7258], ["Al", 0.0939, 0.3065, 0.9391], ["O", 0.8065, 0.8288, 0.7225], ["P", 0.0067, 0.8384, 0.9473], ["Al", 0.4738, 0.8831, 0.8112], ["N", 0.6572, 0.3241, 0.8195], ["O", 0.2726, 0.6293, 0.741], ["N", 0.1124, 0.357, 0.6881], ["O", 0.6139, 0.897, 0.8323], ["N", 0.6611, 0.0344, 0.9671], ["O", 0.3826, 0.6344, 0.6798], ["Al", 0.9994, 0.4254, 0.7065], ["O", 0.021, 0.6109, 0.9065]]}, "definitions": "The barrier for holes is the channel's valence edge less the insulator's, and that for electrons is the insulator's conduction edge less the channel's. By our own rule, the glass's valence edge passes over one filled level for every 20 anions, which in oxides usually puts it 0.2 to 0.7 eV under the highest, and with nitrogen can put it further. Its conduction edge passes over up to as many empty levels that are spread over fewer than ten atoms.", "run_times": ["r²SCAN and HSE06 on the channel's crystal (4 atoms): 11 s on 16 vCPUs (Intel Xeon).", "melt, quench and vibrations of the glass with PET-MAD, 6 runs (123 atoms): 1,930 to 3,199 s each on 4 vCPUs (AMD EPYC).", "r²SCAN relaxation of the glass in the DFT code, 4 runs (123 atoms): 199 to 381 s each on 16 vCPUs (Intel Xeon).", "levels of the glass in the DFT code, once with HSE06 and twice with dielectric-dependent PBE0, 4 runs (123 atoms): 286 to 351 s each on 16 vCPUs (Intel Xeon).", "r²SCAN relaxation of the glass in the DFT code, with no result, 2 runs: 347 to 522 s each on 16 vCPUs (Intel Xeon).", "melt and quench of the insulator on the channel with PET-MAD, 10 runs (299 atoms): 943 to 1,891 s each on 16 vCPUs (AMD EPYC, Intel Xeon).", "r²SCAN relaxation of the stack in the DFT code, 10 runs (389 atoms): 384 to 1,148 s each on 16 vCPUs (Intel Xeon)."]}